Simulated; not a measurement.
{"step": "CHCHCHCHCCH* → CHCHCHCCH* + CH*", "face": "θ-CuAl₂(001)", "about": "Part of a network of reactions for the thermal atomic layer deposition of CuAl2 on itself. The slab was cut from the crystal at rev-vdW-DF2's lattice (a = 6.044, c = 4.870 Å), and is 7.1 Å thick, with its lowest 55% of atoms held and Al outermost. In rev-vdW-DF2 it had the lowest surface energy of 29 endings of 9 low-index faces that aren't polar, each in its smallest cell, at chemical potentials midway between those of the film's equilibria with its two neighbouring solids. In rev-vdW-DF2's tests of this slab with Cl, CO and an adatom, a finer k-mesh than the energies' moved an energy of adsorption by up to 0.07 eV (5.8%), a wider cell (where the site was the same) by 0.02 eV (1.8%), and more held layers by 0.10 eV (8.0%), where the percentages are of those energies' mean size. The film is taken to be this form of the crystal, though it may grow in another, or be amorphous.", "method": "Plane-wave PAW DFT in our DFT code. rev-vdW-DF2 made the structures and vibrations, from starts that learned potentials proposed, and r²SCAN+rVV10, optB88-vdW and RPBE are single points on those structures. optB88-vdW is close kin to rev-vdW-DF2, so their agreement shows little, and RPBE has no dispersion, so it binds large fragments too weakly. A star marks what is adsorbed. Each fragment is alone in its cell on a clean face, where a film that grows is crowded and rough. Energies are electronic, with no zero-point energy unless they say so. The slab is Al64Cu24, with its lowest 48 atoms held, in a cell of 1.46 nm² by 25 Å, with a dipole correction. Its k-mesh is 3×3 for structures and 3×3 for energies, which are extrapolated from a Gaussian smearing of 0.2 eV. Each energy had a search for lower electronic states. rev-vdW-DF2's also tested for a magnet, and the other methods have spin only where it found one. Wavenumbers are with the slab held still, so by the reduced mass the stretch of a bond to one of its atoms is too low, by up to about half where that atom is much the lighter. Reactants and products are each at their lowest found, and apart, from runs that aren't among those timed here. Atoms count as bonded within 1.22 times the sum of their covalent radii plus 0.1 Å, and hollows of different stacking aren't told apart.", "search": "The learned potential PET-MAD began 18 scans and 40 guesses with the bonds half made, and refined the lowest, which it also tried at 24 other places. Another learned potential climbed from 32 copies of the lowest tops. DFT tried 1 of the lowest paths, and a lower one may exist. Moves between sites and conformers are taken to be faster than the step. One calculator jumped between all these structures, which is the likely cause of any warning on its trajectory's energy.", "known_errors": ["Against 15 barriers of small molecules on Ru, Rh, Ir and NiAl, derived from measurements (three are those of functionals that match molecular beams, one of them RPBE), the mean absolute error was 0.41 eV (46% of the mean size) in rev-vdW-DF2, 0.50 (55%) in r²SCAN+rVV10, 0.35 (39%) in optB88-vdW and 0.16 (18%) in RPBE. On average rev-vdW-DF2 put the 7 from the gas 0.56 eV (77%) too low, the 5 splittings on the surface 0.29 eV (31%) too low and the 3 recombinations 0.28 eV (22%) too high. In rev-vdW-DF2, 29 differences between them of over 0.2 eV (0.87 on average) were 58% off, and 86% had the right sign. So rev-vdW-DF2 missed our pass mark (0.2 eV and 25%, with differences under 50% off and 85% right in sign). RPBE met it. Trends between faces are barely tested. No measured case had a halogen, a precursor or a large ligand, or was on Mo or a silicide.", "A random 162 steps were searched again on PET-MAD alone, about three times as hard and from another seed. In rev-vdW-DF2 its top was over 0.1 eV lower (about 14% of a typical barrier) in 24, and that much higher in 11. Only 10 of the lower ones were converged saddles that lead to the products, and those were at most 0.5 eV lower.", "As a test of the program alone, VASP made r²SCAN+rVV10 single points on the same structures for 1099 steps of smaller fragments without spin. Its barriers differed from our DFT code's by a mean 0.004 eV (0.6% of their mean size), and by at most 0.03."], "outcome": "The top is a saddle that was converged on DFT's forces, with a negative curvature along its mode. DFT relaxations from its two sides gave the structures before and after it. Those could stop at 0.05 eV/Å, so either may be a shelf and no true minimum.", "top_above_the_reactants_eV": {"rev-vdW-DF2": 1.22, "r²SCAN+rVV10": 1.33, "optB88-vdW": 1.16, "RPBE": 1.18, "range": "0.17 eV, 14% of their mean size (0.17 eV without RPBE)"}, "reaction_energy_eV": {"rev-vdW-DF2": 0.01, "r²SCAN+rVV10": -0.07, "optB88-vdW": -0.07, "RPBE": -0.15, "range": "0.16 eV, of values near zero (0.08 eV without RPBE)", "signs": "too near zero to tell"}, "rates": {"about": "By transition-state theory, at kT/h over the highest in free energy of the top and the two sides, with no tunnelling, diffusion or count of equivalent paths. Where two fragments meet, a constant is per site, and is to be multiplied by both coverages. The adsorbate's atoms vibrate harmonically on a rigid slab, with imaginary modes and those under 50 cm⁻¹ raised to that, which understates the entropy of what is loosely bound.", "°C": [200, 300, 400], "forward": {"rev-vdW-DF2_zero_point_change_to_the_top_eV": -0.08, "rev-vdW-DF2_prefactor_over_the_top_at_300_°C_per_s": "1.5e+13", "log10_rate_constant_per_s": {"rev-vdW-DF2": [0.9, 3.1, 4.7], "r²SCAN+rVV10": [-0.3, 2.2, 3.9], "optB88-vdW": [1.6, 3.7, 5.2], "RPBE": [1.4, 3.5, 5.0], "range": [1.9, 1.5, 1.3], "range_without_RPBE": [1.9, 1.5, 1.3]}}, "backward": {"rev-vdW-DF2_zero_point_change_to_the_top_eV": -0.02, "rev-vdW-DF2_prefactor_over_the_top_at_300_°C_per_s": "8.3e+12", "log10_rate_constant_per_s": {"rev-vdW-DF2": [0.2, 2.5, 4.0], "r²SCAN+rVV10": [-1.9, 0.7, 2.6], "optB88-vdW": [0.0, 2.3, 3.9], "RPBE": [-1.1, 1.4, 3.2], "range": [2.1, 1.8, 1.4], "range_without_RPBE": [2.1, 1.8, 1.4]}}}, "in_rev-vdW-DF2": {"apart": {"CHCHCHCHCCH*": "C to 2 Al (×3); C to 1 Al", "CH*": "C to 3 Al", "CHCHCHCCH*": "C to 2 Al (×2); C to 1 Al"}, "along_the_path": {"before": {"eV_against_the_top_on_the_structures_mesh": -1.23, "parting_C8–C10_Å": 1.53, "bonded": "C to 2 Al (×3); C to 1 Al"}, "top": {"eV_against_the_top_on_the_structures_mesh": 0.0, "parting_C8–C10_Å": 2.17, "bonded": "C to 2 Al (×3); C to 3 Al"}, "after": {"eV_against_the_top_on_the_structures_mesh": -0.69, "parting_C8–C10_Å": 3.14, "bonded": "C to 2 Al (×3); C to 3 Al"}}, "at_the_top": {"bonds_to_the_slab_Å": {"C1–Al(s)": [2.0, 2.06], "C3–Al(s)": [1.99, 2.55], "C8–Al(s)": [2.05, 2.46], "C10–Al(s)": [1.96, 2.04, 2.16]}, "own_bonds_Å": {"C1–C3": 1.43, "C3–C4": 1.41, "C4–C6": 1.39, "C6–C8": 1.43}, "bader_charge_e": -4.32, "bader_charges_e": {"C1": -1.21, "C3": -0.65, "C4": -0.04, "C6": -0.03, "C8": -0.73, "C10": -1.75}, "work_function_eV": {"clean": 4.06, "with_it": 3.94}, "largest_move_of_a_slab_atom_Å": 0.64, "wavenumbers_cm-1": "426i 112 175 198 282 326 369 407 427 443 503 546 569 691 712 736 782 795 879 911 995 1069 1104 1171 1186 1251 1410 1438 2910 2963 2990 3006 3017", "structure_Å": "C1 0.00 0.00 1.46; H2 0.44 0.66 2.23; C3 -1.23 -0.66 1.77; C4 -2.01 -0.46 2.93; H5 -1.61 0.12 3.77; C6 -3.27 -1.03 3.04; H7 -3.78 -0.97 4.01; C8 -3.95 -1.74 2.00; H9 -4.75 -2.38 2.41; C10 -2.88 -3.52 1.34; H11 -2.76 -3.81 2.40; Al(s) 1.17 -0.98 0.16; Al(s) -0.88 1.10 -0.05; Al(s) -2.06 -1.89 0.43; Al(s) -4.83 -0.93 0.35; Al(s) -4.29 -4.24 0.20; Al(s) -1.34 -4.62 0.30"}}, "doubts": ["Some of these results are doubtful; see the notes after them."], "notes_on_the_results": {"doubts": ["The top moves distant atoms of the slab by up to 0.45 Å, so its energy may include a change of the face itself."]}, "run_times": ["a search for a fragment's poses with the learned potential PET-MAD (99 atoms): 620 s on 16 vCPUs (AMD EPYC).", "a search for a step's saddles with the learned potential PET-MAD (99 atoms): 458 s on 16 vCPUs (AMD EPYC).", "rev-vdW-DF2 search for a saddle and its ends in our DFT code, with the learned potential PET-MAD choosing the steps (99 atoms): 1,310 s on 16 vCPUs (Intel Xeon).", "rev-vdW-DF2 relaxation of a slab in our DFT code (88 atoms): 45 s on 16 vCPUs (AMD EPYC).", "rev-vdW-DF2 single point on a slab in our DFT code, with a search for lower electronic states, 3 runs (88 to 99 atoms): 29 to 741 s each on 16 vCPUs (AMD EPYC, Intel Xeon).", "r²SCAN+rVV10 single point on a slab in our DFT code, with a search for lower electronic states, 2 runs (88 to 99 atoms): 112 to 437 s each on 16 vCPUs (AMD EPYC, Intel Xeon).", "optB88-vdW single point on a slab in our DFT code, with a search for lower electronic states, 2 runs (88 to 99 atoms): 32 to 50 s each on 16 vCPUs (AMD EPYC).", "RPBE single point on a slab in our DFT code, with a search for lower electronic states, 2 runs (88 to 99 atoms): 34 to 37 s each on 16 vCPUs (AMD EPYC).", "searches for saddles and their ends with a learned potential, and not DFT (99 atoms): 35 s on one shared H100.", "rev-vdW-DF2 force constants of an adsorbate by finite differences in our DFT code, 2 runs (99 atoms): 1,439 to 2,329 s each on 16 vCPUs (AMD EPYC, Intel Xeon)."]}